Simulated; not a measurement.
{"title": "The residual resistivity of Al3Sc (L12) with F between the sites, 5.8 for each 100 of all its sites", "composition, at.%": {"Sc": 23.6, "Al": 70.9, "F": 5.5}, "the perfect crystal": "Al3Sc (L12), Pm-3m (221)", "series": ["The residual resistivity of Al3Sc (L12) with F between the sites", "The residual resistivity of Al3Sc (L12) with defects, about 6 for each 100 of all the crystal's sites", "The residual resistivity of conductors with F between the sites, about 6 for each 100 of all the crystal's sites"], "method": "The Kubo–Greenwood formula, summed by our own script on the levels and velocities of plane-wave PAW DFT in VASP 6.6.1, in r²SCAN, PBEsol and LDA, all on structures that PBEsol relaxed at 520 eV on 2×2×2 k-points. Each method has one self-consistent run on each cell, on 8 other inequivalent k-points, at 400 eV, with a Gaussian smearing of 0.1 eV and the PBE PAW datasets F, Al and Sc_sv. The runs have no spin, and no moments were tried. A periodic cell conducts perfectly by itself, so each one's conductivity, as a mean over directions, was summed with an added scattering rate η of 0.1 to 0.5 eV (a Lorentzian's half width), and fitted to 1/(ρ + aη) + cη. The result is the cells' mean ρ, and the extrapolation is our own. The atoms are at rest, so it leaves out phonons, as well as grain boundaries, surfaces, spin–orbit coupling and localisation beyond the cell.", "structures found by": "Three supercells of different shapes each had 52 Sc and 156 Al sites. In each, 12 F atoms were put at random, but at least 2.45 Å apart, on images of one place. That place is the lowest that the learned potential PET-MAD found for a lone one, by relaxing it from 5 holes and points between neighbours. Each cell was shaken and relaxed on PET-MAD, and PBEsol then relaxed its atoms and its cell. The disorder is frozen in, and wasn't annealed. We didn't calculate whether the crystal would hold so much, or would hold it in this form, so a real film may instead have other defects, clusters or a second phase.", "our tests": "We compared about 680 of our results with about 3 defects for each 100 sites, in PBEsol, with the dilute limit by another method and program, which they needn't match exactly. In hosts with ample carriers, about 530 defects with no spin gave a median of 0.99 times that limit, with four fifths between 0.78 and 1.22 times, and all between 0.3 and 2.5. Another 70 weak scatterers, whose limit is under 5 µΩ·cm, gave 0.8 to 2.3 times, and 34 that were run with spin 0.2 to 1.9. In semimetals and other hosts with few carriers, 46 gave 0.1 to 3.3 times. That leaves out the cases that we call unresolved and ten whose guests lay in another place, and no larger amount was compared. The functionals share these errors, so their spread is no bound on them.", "lab check": "This method narrowly passed its lab check on crystals. r²SCAN (or PBEsol, for three with moments) was off by a factor of 1.32 on average, where our limit for passing is 1.35, against the measured residual resistivities of 21 crystals with 2 to 26% of vacancies or solutes. It gave 0.6 to 1.3 times the measured value, but 3.5 times for one nitride whose perfect crystal is unstable. It put in the right order all ten pairs that differ only in amount, and whose measured values differ by over 20%. None had interstitials or exchanged atoms, and none was of NiAl, TiN, Ru, Mo, Rh or Ir.", "results": {"r²SCAN": {"the same from each cell alone, µΩ·cm": [73.1, 67.8, 64.7], "the same from η of 0.2 to 0.6 eV, µΩ·cm": 71.9, "the same for the perfect crystal, which should give zero, µΩ·cm": 0.2, "states at the Fermi level, per eV and atom": 0.32, "the perfect crystal's states there": 0.29}, "PBEsol": {"the same from each cell alone, µΩ·cm": [71.7, 65.7, 62.9], "the same from η of 0.2 to 0.6 eV, µΩ·cm": 70.3, "the same for the perfect crystal, which should give zero, µΩ·cm": 0.3, "states at the Fermi level, per eV and atom": 0.35, "the perfect crystal's states there": 0.31}, "LDA": {"the same from each cell alone, µΩ·cm": [71.8, 65.5, 62.9], "the same from η of 0.2 to 0.6 eV, µΩ·cm": 70.4, "the same for the perfect crystal, which should give zero, µΩ·cm": 0.3, "states at the Fermi level, per eV and atom": 0.35, "the perfect crystal's states there": 0.31}}, "the methods' range, as % of their mean": 3, "the resistivity over the number of defects for each 100 of all the sites, µΩ·cm": {"r²SCAN": 12, "PBEsol": 12, "LDA": 12}, "each element's rough share of the states at the Fermi level within the atoms' spheres, in r²SCAN, %": {"Sc": 68, "Al": 30, "F": 1}, "the relaxed cells, in PBEsol": {"density, g/cm³": 3.06, "the perfect crystal's density, g/cm³": 3.08, "swelling over the perfect crystal with as many sites, % by volume (unsure by 0.5 points or more)": 4.4, "a guest's mean number of host atoms within 1.25 times its distance from the second nearest": {"Al": 2.1, "Sc": 0.5}, "the largest principal strain of any cell against the perfect crystal, at equal volumes, % (unsure by up to 2 points)": 0.2, "rms move of the atoms from their sites, Å": 0.14, "shortest and typical distance from an atom of the first element to the nearest of the second, Å": {"F–F": [2.25, 4.38], "F–Sc": [2.21, 2.34], "F–Al": [1.83, 1.86], "Sc–Sc": [3.98, 4.07], "Sc–Al": [2.68, 2.8], "Al–Al": [2.6, 2.79]}}, "the first cell": {"vectors, Å": [[0.017, 8.287, -12.411], [-0.005, 12.417, 8.265], [16.538, 0.006, -0.019]], "atoms, Å": [["F", 9.42, 11.24, 5.38], ["F", 14.58, 7.51, -3.39], ["F", 8.98, 10.16, 3.45], ["F", 11.67, 4.77, -1.94], ["F", 14.56, 9.03, -11.67], ["F", 0.79, 11.63, 6.31], ["F", 10.35, 7.51, -4.96], ["F", 14.41, 5.04, 0.83], ["F", 7.49, 13.21, -2.05], ["F", 7.46, 15.76, -6.15], ["F", 15.68, 10.42, 3.25], ["F", 2.13, 4.92, 0.79], ["Al", 0.17, 10.39, -10.28], ["Al", 2.1, 8.27, -10.32], ["Al", 2.08, 2.04, 0.0], ["Al", 0.17, 6.15, -2.08], ["Al", 2.11, 4.12, -2.12], ["Al", 2.1, 6.21, -4.17], ["Al", 0.02, 6.29, 2.14], ["Al", 2.1, 3.96, 2.38], ["Al", 2.12, 6.46, -0.26], ["Al", 0.02, 10.35, -6.2], ["Al", 2.1, 8.27, -6.21], ["Al", 2.1, 10.31, -8.17], ["Al", 0.06, 10.4, -2.12], ["Al", 2.08, 8.35, -2.16], ["Al", 2.08, 10.36, -4.19], ["Al", 0.29, 10.36, 1.81], ["Al", 2.09, 8.25, 2.04], ["Al", 2.13, 10.37, -0.11], ["Al", 16.34, 10.05, 6.25], ["Al", 2.05, 16.56, -6.21], ["Al", 2.13, 10.31, 4.02], ["Al", 0.03, 14.49, -6.21], ["Al", 2.08, 12.44, -6.21], ["Al", 2.07, 6.21, 4.13], ["Al", 16.54, 14.49, -2.1], ["Al", 2.09, 12.46, -2.1], ["Al", 2.08, 14.49, -4.15], ["Al", 0.05, 14.49, 2.02], ["Al", 2.08, 12.43, 2.04], ["Al", 2.09, 14.49, -0.02], ["Al", 0.02, 2.12, -2.1], ["Al", 2.3, 12.72, 6.16], ["Al", 2.09, 14.5, 4.08], ["Al", 16.55, 18.62, -2.08], ["Al", 2.08, 16.52, -2.05], ["Al", 2.11, 18.56, -3.99], ["Al", 0.04, 6.2, -6.22], ["Al", 2.09, 16.57, 2.03], ["Al", 2.1, 6.21, -8.28], ["Al", 4.13, 10.36, -10.33], ["Al", 6.19, 8.31, -10.31], ["Al", 6.18, 2.07, 0.03], ["Al", 4.16, 6.21, -2.1], ["Al", 6.21, 4.18, -2.08], ["Al", 6.21, 6.21, -4.14], ["Al", 4.24, 6.25, 2.09], ["Al", 6.18, 4.13, 2.07], ["Al", 6.2, 6.22, 0.0], ["Al", 4.18, 10.35, -6.21], ["Al", 6.2, 8.27, -6.22], ["Al", 6.2, 10.36, -8.26], ["Al", 4.06, 10.31, -2.12], ["Al", 6.21, 8.27, -2.1], ["Al", 6.21, 10.35, -4.15], ["Al", 4.13, 10.35, 2.04], ["Al", 6.2, 8.31, 2.07], ["Al", 6.16, 10.36, -0.11], ["Al", 3.97, 10.43, 6.21], ["Al", 5.89, 16.79, -6.19], ["Al", 6.11, 10.36, 4.16], ["Al", 4.13, 14.52, -6.21], ["Al", 6.22, 12.47, -6.2], ["Al", 6.14, 6.17, 4.05], ["Al", 4.15, 14.47, -2.06], ["Al", 5.92, 12.21, -2.11], ["Al", 6.07, 14.5, -4.12], ["Al", 4.11, 14.52, 2.05], ["Al", 6.17, 12.45, 2.03], ["Al", 6.14, 14.56, 0.08], ["Al", 4.27, 2.13, -2.07], ["Al", 6.17, 12.39, 6.21], ["Al", 6.17, 14.51, 4.09], ["Al", 4.14, 18.62, -2.04], ["Al", 6.2, 16.53, -2.06], ["Al", 6.15, 18.63, -4.06], ["Al", 4.16, 6.22, -6.22], ["Al", 6.18, 4.16, -6.22], ["Al", 6.19, 6.21, -8.28], ["Al", 8.25, 10.37, -10.32], ["Al", 10.32, 8.26, -10.31], ["Al", 10.3, 2.08, 0.08], ["Al", 8.29, 6.2, -2.06], ["Al", 10.05, 3.81, -2.04], ["Al", 10.26, 5.95, -3.98], ["Al", 8.24, 6.22, 2.08], ["Al", 10.3, 4.18, 2.08], ["Al", 10.27, 6.26, 0.09], ["Al", 8.25, 10.36, -6.2], ["Al", 10.34, 8.59, -6.47], ["Al", 10.32, 10.42, -8.39], ["Al", 8.27, 10.32, -2.08], ["Al", 10.3, 8.3, -2.03], ["Al", 10.33, 10.41, -4.14], ["Al", 8.04, 10.38, 1.84], ["Al", 10.36, 8.2, 2.04], ["Al", 10.31, 10.36, 0.06], ["Al", 8.0, 10.36, 6.37], ["Al", 10.39, 16.56, -6.21], ["Al", 10.73, 10.33, 4.09], ["Al", 8.55, 14.24, -6.2], ["Al", 10.39, 12.31, -6.21], ["Al", 10.33, 14.49, -8.27], ["Al", 8.53, 14.76, -2.08], ["Al", 10.38, 12.44, -2.07], ["Al", 10.35, 14.5, -4.14], ["Al", 8.27, 14.53, 2.02], ["Al", 10.37, 12.47, 2.02], ["Al", 10.35, 14.51, -0.02], ["Al", 8.13, 1.99, -2.06], ["Al", 10.42, 12.66, 6.28], ["Al", 10.34, 14.48, 4.09], ["Al", 8.26, 18.65, -2.04], ["Al", 10.38, 16.68, -2.08], ["Al", 10.31, 18.67, -4.12], ["Al", 8.16, 6.17, -6.25], ["Al", 10.33, 4.18, -6.23], ["Al", 10.33, 6.25, -8.22], ["Al", 12.32, 10.38, -10.3], ["Al", 14.49, 8.04, -10.09], ["Al", 14.48, 2.31, -0.29], ["Al", 12.44, 6.47, -2.07], ["Al", 14.57, 4.27, -2.2], ["Al", 14.51, 5.96, -4.42], ["Al", 12.28, 6.23, 2.1], ["Al", 14.49, 3.8, 2.23], ["Al", 14.51, 6.47, -0.38], ["Al", 12.43, 10.36, -6.21], ["Al", 14.5, 8.28, -6.27], ["Al", 14.5, 10.28, -8.21], ["Al", 12.37, 10.4, -2.1], ["Al", 14.48, 8.72, -1.93], ["Al", 14.49, 10.43, -4.19], ["Al", 12.5, 10.36, 2.05], ["Al", 14.42, 8.14, 1.98], ["Al", 14.53, 10.44, 0.11], ["Al", 12.34, 10.38, 6.31], ["Al", 14.44, 16.44, -6.2], ["Al", 14.23, 10.32, 4.42], ["Al", 12.39, 14.48, -6.21], ["Al", 14.48, 12.45, -6.22], ["Al", 14.48, 14.45, -8.32], ["Al", 12.42, 14.5, -2.08], ["Al", 14.49, 12.41, -2.1], ["Al", 14.48, 14.48, -4.13], ["Al", 12.4, 14.51, 1.99], ["Al", 14.45, 12.6, 1.96], ["Al", 14.48, 14.5, -0.1], ["Al", 12.47, 2.03, -2.09], ["Al", 14.43, 12.42, 6.13], ["Al", 14.5, 14.5, 4.08], ["Al", 12.41, 18.64, -2.08], ["Al", 14.48, 16.57, -2.09], ["Al", 14.48, 18.57, -4.15], ["Al", 12.52, 6.17, -6.29], ["Al", 14.5, 16.44, 1.96], ["Al", 14.52, 6.14, -8.21], ["Sc", 0.06, 8.26, -12.36], ["Sc", 0.07, 4.12, -4.21], ["Sc", 0.06, 4.14, -0.02], ["Sc", 0.06, 8.26, -8.26], ["Sc", 0.07, 8.31, -4.19], ["Sc", 0.04, 8.31, -0.04], ["Sc", 16.52, 8.24, 4.12], ["Sc", 16.54, 12.43, -8.25], ["Sc", 0.02, 12.45, -4.16], ["Sc", 0.04, 12.46, -0.04], ["Sc", 0.02, 12.47, 4.06], ["Sc", 0.01, 16.5, -4.09], ["Sc", 0.04, 16.54, -0.02], ["Sc", 4.15, 8.29, -12.37], ["Sc", 4.15, 4.15, -4.16], ["Sc", 4.2, 4.14, -0.02], ["Sc", 4.15, 8.28, -8.26], ["Sc", 4.16, 8.27, -4.17], ["Sc", 4.17, 8.3, -0.04], ["Sc", 4.11, 8.28, 4.11], ["Sc", 4.18, 12.43, -8.24], ["Sc", 4.11, 12.41, -4.19], ["Sc", 4.11, 12.43, 0.01], ["Sc", 4.13, 12.45, 4.09], ["Sc", 4.09, 16.56, -4.1], ["Sc", 4.12, 16.57, -0.01], ["Sc", 8.24, 8.32, -12.31], ["Sc", 8.23, 4.1, -4.16], ["Sc", 8.22, 4.13, 0.03], ["Sc", 8.24, 8.3, -8.28], ["Sc", 8.22, 8.28, -4.14], ["Sc", 8.23, 8.27, 0.0], ["Sc", 8.2, 8.19, 4.16], ["Sc", 8.25, 12.43, -8.29], ["Sc", 8.28, 12.42, -4.16], ["Sc", 8.28, 12.45, 0.04], ["Sc", 8.17, 12.53, 4.02], ["Sc", 8.29, 16.61, -4.1], ["Sc", 8.27, 16.59, -0.01], ["Sc", 12.37, 8.3, -12.37], ["Sc", 12.43, 4.11, -4.24], ["Sc", 12.36, 4.11, 0.08], ["Sc", 12.41, 8.28, -8.29], ["Sc", 12.4, 8.34, -4.19], ["Sc", 12.39, 8.34, -0.01], ["Sc", 12.42, 8.21, 4.13], ["Sc", 12.42, 12.42, -8.27], ["Sc", 12.43, 12.45, -4.15], ["Sc", 12.41, 12.44, -0.03], ["Sc", 12.45, 12.49, 4.06], ["Sc", 12.41, 16.55, -4.13], ["Sc", 12.4, 16.56, -0.04]]}, "run_times": ["relaxations with the learned potential PET-MAD, and not DFT, 5 runs (57 to 220 atoms): 37 to 54 s each on 4 vCPUs (AMD EPYC, Intel Xeon).", "PBEsol relaxation, in VASP, 5 runs (208 to 220 atoms): 497 to 10,434 s each on 32 vCPUs (AMD EPYC, Intel Xeon).", "r²SCAN single point with optical matrix elements, in VASP, 6 runs (208 to 220 atoms): 1,599 to 3,797 s each on 32 vCPUs (AMD EPYC, Intel Xeon).", "PBEsol single point with optical matrix elements, in VASP, 6 runs (208 to 220 atoms): 833 to 2,268 s each on 32 vCPUs (AMD EPYC, Intel Xeon).", "LDA single point with optical matrix elements, in VASP, 6 runs (208 to 220 atoms): 1,334 to 3,018 s each on 32 vCPUs (AMD EPYC, Intel Xeon)."]}